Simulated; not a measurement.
{"formula": "MgPd3O6", "space_group": "Cmmm", "property": "Bader charges", "method": {"name": "r²SCAN, with Bader's analysis of the density", "program": "our DFT code", "known_error": "In our tests on over 100 crystals, our DFT code's and VASP's mean charges of an element differed by 0.01 e in the median, and by about 0.3 e at most, in perchlorates, where our DFT code's match a calculation with all the electrons."}, "notes": ["Sites are numbered by element in the order of the structure's list, and are given only where an element's atoms differ by 0.05 e or more.", "A Bader charge is not an oxidation state: in a salt it's usually smaller, and in an alloy it also counts how the atoms share the space.", "Our own script averages the atoms' charges, and gives any maximum of the density on a bond between two like atoms of a non-metal or metalloid to those atoms."], "caution": "The crystal's structure or ground state is in some doubt; see the notes after the results.", "values": {"mean_charges_e": {"Mg": 1.77, "Pd": 1.32, "O": -0.96}, "charges_of_unlike_sites_e": {"Pd1": 1.01, "Pd2": 1.48, "O1": -1.08, "O2": -0.89}, "mean_basin_volumes_Å3": {"Mg": 5.1, "Pd": 12.7, "O": 11.1}}, "structure": {"cell": {"a": 7.088, "b": 9.879, "c": 3.13}, "sites": [["Mg", "2a", 0, 0, 0], ["Pd", "2b", 0.5, 0, 0], ["Pd", "4f", 0.25, 0.25, 0.5], ["O", "4j", 0, 0.1496, 0.5], ["O", "8p", 0.2104, 0.3734, 0]], "relaxed_in": "r²SCAN", "starting_structure": "a calculated one from the Open Quantum Materials Database"}, "ground_state": {"method": "r²SCAN", "program": "our DFT code", "energy_above_hull_meV_per_atom": 0, "magnetic_order": "none"}, "notes_on_the_results": {"notes": ["The remaining notes are on the crystal's structure and ground state.", "In r²SCAN, a gap as narrow as this crystal's is often half the real one, or less."]}, "run_times": {"this_property": ["Our DFT code, r²SCAN single point with Bader charges (10 atoms, 360 k-points): 16 s on 4 vCPUs (AMD EPYC)."]}}